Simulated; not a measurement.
{"formula": "Cs3BiO4", "space_group": "Imm2", "property": "effective masses", "method": {"name": "r²SCAN+rVV10 without spin–orbit coupling or phonons, as the bare bands' conductivity masses, averaged over each edge's carriers at 300 K", "program": "The DFT code and BoltzTraP2 26.3.1", "known_error": "We have no test on bands as narrow as its holes', whose masses depend strongly on the functional, and whose real carriers often hop as small polarons, while in our tests the electrons' masses of 12 semiconductors were 8% off HSE06's."}, "notes": ["A carrier's mass is the harmonic mean over directions.", "The distance to the next band is the least at one k-point, among the states within 0.1 eV of the edge.", "The remaining notes are on the crystal's structure and ground state.", "The gap in r²SCAN+rVV10 is typically 20 to 30% too narrow, by our tests."], "caution": "The crystal's structure or ground state is in some doubt; see the notes after the results.", "structure": {"cell": {"a": 6.635, "b": 9.184, "c": 6.959}, "sites": [["Cs", "2a", 0, 0, 0], ["Cs", "4d", 0, 0.2377, 0.4876], ["Bi", "2b", 0, 0.5, 0.0317], ["O", "4c", 0.256, 0, 0.6989], ["O", "4d", 0, 0.3174, 0.8751]], "relaxed_in": "r²SCAN+rVV10", "starting_structure": "a calculated one from the Open Quantum Materials Database"}, "values": {"electron_mass_mₑ": 0.61, "electron_masses_by_direction_mₑ": {"along c": 0.51, "along b": 0.65, "along a": 0.71}, "electron_density_of_states_mass_mₑ": 0.59, "effective_density_of_conduction_states_at_300_K_per_cm3": 1.1e+19, "conduction_bottom_at": "Γ", "distance_to_the_next_conduction_band_eV": 2.23, "hole_mass_mₑ": 8.5, "hole_masses_by_direction_mₑ": {"along a": 6.7, "along b": 7.7, "along c": 14}, "hole_density_of_states_mass_mₑ": 15, "effective_density_of_valence_states_at_300_K_per_cm3": 1.4e+21, "valence_top_at": "Γ", "distance_to_the_next_valence_band_eV": 0.0}, "ground_state": {"method": "r²SCAN+rVV10", "program": "dft", "energy_above_hull_meV_per_atom": 62, "magnetic_order": "none"}, "notes_on_the_results": {"notes": ["The remaining notes are on the crystal's structure and ground state.", "The crystal lies 62 meV per atom above another structure of this formula, one built by analogy with a form of K₃BiO₄, in space group P-1."]}, "run_times": {"this_property": ["r²SCAN+rVV10 single point with band energies, 3 runs (8 atoms, 48 k-points): from 7 s (bands at 1 k-point) to 18 s (bands at 54 k-points) on 4 vCPUs (Intel Xeon), summing to 41 s.", "r²SCAN+rVV10 single point with band energies, 3 runs (8 atoms, 48 k-points): from 14 s to 26 s (both of those: bands at 320 k-points) on 16 vCPUs (Intel Xeon), summing to 56 s.", "BoltzTraP2, band interpolation and Boltzmann transport (8 atoms, 9 bands, 298 irreducible k-points): 6 s on 4 vCPUs (AMD EPYC).", "Together these used 18 vCPU-minutes."]}}